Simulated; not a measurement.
{"series": "H beside an impurity on one O site of amorphous InGa₃Zn₂O₈ (at O227) in a stack of amorphous HfO₂ on amorphous InGa₃Zn₂O₈, by the impurity", "what_changes": "the impurity", "about": "These values are gathered from the members' own records, and the series may have further members that aren't given here. A pair of members is compared in the methods that have both. The methods disagree on it if two put it in opposite orders, each by more than any stated margin, and it's otherwise too close to tell if one is within that margin. Signs are counted likewise. A percentage is null where the mean size is within the margin. Agreement between methods doesn't show that they're right.", "quantities": [{"quantity": "the binding energy against the free atoms or radicals, in eV, with the Fermi level at mid-gap in amorphous InGa₃Zn₂O₈", "methods_and_checks": ["Plane-wave PAW DFT, with waves that fade out about a cutoff of 510 eV and end at 561, the one k-point (¼, ¼, ¼) and 0.01 eV of Gaussian smearing. The meta-GGA r²SCAN and the screened hybrid HSE06 each relaxed all the atoms, at a fixed lattice. The learned potential PET-MAD proposed the forms. Each defect is in its lowest held charge, and a group such as OH is whole unless a note says otherwise. A layer's band edges are calculated apart, in the same functional on a k-mesh, and lined up by the potential at its inner atoms. They are the bulk material's, and lack a thin layer's confinement, though a monolayer's are those of the lone sheet. A crystal's have r²SCAN's shift from spin–orbit coupling, which nothing else has, and a glass's lie in the tails of its bands. Against 10 measured activation energies of H₂'s reaction with dangling bonds and of the H's loss, with zero-point terms, HSE06 was 0.35 eV off on average (16% of their size). That missed our marks, but beat predicting no change between like cases. The others' mean misses were: HISS 0.36 eV (17%), r²SCAN 0.39 eV (18%). At the Si and Ge of a channel, its barriers counted from H₂ in the gas were on average 0.33 eV too low (21%), and its energies to free an H atom 0.48 eV too high (18%). Some of the measured barriers count from H₂ dissolved in the oxide, which could move that first error by 0.1 eV (6%) either way. Those are all in Si, SiGe, SiC or SiO₂, and no other material's, passivant's or step's energy was checked. r²SCAN's anharmonic X–H stretches were on average 2.6% from 12 measured ones, some of them on free surfaces. That failed our check, as it did no better between like cases than predicting no change. Against 10 measured levels of dangling bonds at Si and SiC under SiO₂, HSE06 was 0.58 eV off on average (28% of the gap). That failed our check, as it did no better between like cases than predicting no change. On Si its +1/0 levels were on average 0.31 eV too low (28%), and its 0/−1 levels 0.13 eV too high (12%). On SiC those of a C adatom over a second-layer C, which may not be the measured centre, were 2.01 eV too high (62%). Against 46 measured levels of main-group defects in bulk crystals, placed in the middle of such stacks' channels, HSE06 gave a value for 43, and was 0.13 eV off on average (7% of the gap). That missed our marks, but beat predicting no change between like cases. Against 24 measured levels of transition metals placed likewise, HSE06 was 0.18 eV off on average (13% of the gap). That passed our check. Against 9 measured levels in insulators, which are less surely assigned, HSE06 gave a value for 7, and was 0.54 eV off on average (8% of the insulator's calculated gap), mostly too low. That missed our marks, but beat predicting no change between like cases. Against 36 measured valence offsets at insulators, HSE06 was 0.73 eV off on average (36% of their size), mostly too low. That missed our marks, but beat predicting no change between like cases. HSE06's isotropic hyperfine couplings were a median of 22% from 9 measured ones. That missed our marks, but beat predicting no change between like cases."], "members": [{"member": "C", "note": "At mid-gap HSE06 has the charge +6 when bare, and +7 with the passivant. In HSE06's charge +7, +5 and +4 the passivant isn't bonded to C261, as it is in the rest. A level between the two sorts moves the passivant, which may have a barrier. This site's other passivants may count from the higher form, so their energies needn't compare with these. Bare: In HSE06 these atoms have left their sites in the clean stack, by up to 2.6 Å: in charge +6, C261, Ga21, Zn42, O85, O112, O196, O197, O209, O213 and O237; in charge +4 and +3, C261, Ga21, Zn42, Zn60, O197 and O213; in charge +2, C261, Ga21, Zn42, O197 and O213; in charge +1 and 0, O85; in charge −1 and −2, Zn51. The energies and levels of such a charge include that rearrangement. Bare: In HSE06's charge +6, +4, +3, +2, −1 and −2 the stack has rebonded well beyond the defect, and an atom over 5 Å away has moved by over 1 Å. Its energy and levels include that rearrangement. Bare: In HSE06 the far atoms' potential fits the model of charge +6 poorly, so its correction is less sure. With the passivant: In HSE06 these atoms have left their sites in the clean stack, by up to 3.0 Å: in charge +7, C261, Ga21, Zn42, O85, O112, O114, O196, O197, O209, O213 and O237; in charge +5, C261, Ga21, Zn42, Zn60, O197 and O213; in charge +4, C261, Ga21, Zn42, O114, O196, O197 and O213; in charge +3, C261 and Zn42. The energies and levels of such a charge include that rearrangement. With the passivant: In HSE06's charge +7, +5, +4 and +3 the stack has rebonded well beyond the defect, and an atom over 5 Å away has moved by over 1 Å. Its energy and levels include that rearrangement. With the passivant: In HSE06 the far atoms' potential fits the model of charge +7 poorly, so its correction is less sure. ", "HSE06": 3.84, "HISS": 3.98, "r²SCAN": 3.5}, {"member": "N", "note": "At mid-gap HSE06 has the charge +4 when bare, and +5 with the passivant. Bare: In HSE06's charge +5, +4 and +3 the atoms that have moved or rebonded reach nearly or right across the cell, so that form may need its own periodic images. In HSE06's charge +6, +5 and +4 the passivant isn't bonded to N261, as it is in the rest. A level between the two sorts moves the passivant, which may have a barrier. Bare: In HSE06 these atoms have left their sites in the clean stack, by up to 2.4 Å: in charge +5, +4 and +3, N261 and Zn42; in charge +2, Zn42; in charge +1, 0 and −1, Zn51. The energies and levels of such a charge include that rearrangement. Bare: In HSE06's charge +5, +4, +3 and +2 the stack has rebonded well beyond the defect, and an atom over 5 Å away has moved by over 1 Å. Its energy and levels include that rearrangement. With the passivant: In HSE06 these atoms have left their sites in the clean stack, by up to 1.8 Å: in charge +6, +5 and +4, N261 and Zn42. The energies and levels of such a charge include that rearrangement. With the passivant: In HSE06's charge +6, +5 and +4 the stack has rebonded well beyond the defect, and an atom over 5 Å away has moved by over 1 Å. Its energy and levels include that rearrangement. "}]}, {"quantity": "the energy that passivation takes up, in eV, with atoms exchanged with their elements and the Fermi level at mid-gap in amorphous InGa₃Zn₂O₈", "methods_and_checks": ["Plane-wave PAW DFT, with waves that fade out about a cutoff of 510 eV and end at 561, the one k-point (¼, ¼, ¼) and 0.01 eV of Gaussian smearing. The meta-GGA r²SCAN and the screened hybrid HSE06 each relaxed all the atoms, at a fixed lattice. The learned potential PET-MAD proposed the forms. Each defect is in its lowest held charge, and a group such as OH is whole unless a note says otherwise. A layer's band edges are calculated apart, in the same functional on a k-mesh, and lined up by the potential at its inner atoms. They are the bulk material's, and lack a thin layer's confinement, though a monolayer's are those of the lone sheet. A crystal's have r²SCAN's shift from spin–orbit coupling, which nothing else has, and a glass's lie in the tails of its bands. Against 10 measured activation energies of H₂'s reaction with dangling bonds and of the H's loss, with zero-point terms, HSE06 was 0.35 eV off on average (16% of their size). That missed our marks, but beat predicting no change between like cases. The others' mean misses were: HISS 0.36 eV (17%), r²SCAN 0.39 eV (18%). At the Si and Ge of a channel, its barriers counted from H₂ in the gas were on average 0.33 eV too low (21%), and its energies to free an H atom 0.48 eV too high (18%). Some of the measured barriers count from H₂ dissolved in the oxide, which could move that first error by 0.1 eV (6%) either way. Those are all in Si, SiGe, SiC or SiO₂, and no other material's, passivant's or step's energy was checked. r²SCAN's anharmonic X–H stretches were on average 2.6% from 12 measured ones, some of them on free surfaces. That failed our check, as it did no better between like cases than predicting no change. Against 10 measured levels of dangling bonds at Si and SiC under SiO₂, HSE06 was 0.58 eV off on average (28% of the gap). That failed our check, as it did no better between like cases than predicting no change. On Si its +1/0 levels were on average 0.31 eV too low (28%), and its 0/−1 levels 0.13 eV too high (12%). On SiC those of a C adatom over a second-layer C, which may not be the measured centre, were 2.01 eV too high (62%). Against 46 measured levels of main-group defects in bulk crystals, placed in the middle of such stacks' channels, HSE06 gave a value for 43, and was 0.13 eV off on average (7% of the gap). That missed our marks, but beat predicting no change between like cases. Against 24 measured levels of transition metals placed likewise, HSE06 was 0.18 eV off on average (13% of the gap). That passed our check. Against 9 measured levels in insulators, which are less surely assigned, HSE06 gave a value for 7, and was 0.54 eV off on average (8% of the insulator's calculated gap), mostly too low. That missed our marks, but beat predicting no change between like cases. Against 36 measured valence offsets at insulators, HSE06 was 0.73 eV off on average (36% of their size), mostly too low. That missed our marks, but beat predicting no change between like cases. HSE06's isotropic hyperfine couplings were a median of 22% from 9 measured ones. That missed our marks, but beat predicting no change between like cases."], "members": [{"member": "C", "note": "At mid-gap HSE06 has the charge +6 when bare, and +7 with the passivant. In HSE06's charge +7, +5 and +4 the passivant isn't bonded to C261, as it is in the rest. A level between the two sorts moves the passivant, which may have a barrier. This site's other passivants may count from the higher form, so their energies needn't compare with these. Bare: In HSE06 these atoms have left their sites in the clean stack, by up to 2.6 Å: in charge +6, C261, Ga21, Zn42, O85, O112, O196, O197, O209, O213 and O237; in charge +4 and +3, C261, Ga21, Zn42, Zn60, O197 and O213; in charge +2, C261, Ga21, Zn42, O197 and O213; in charge +1 and 0, O85; in charge −1 and −2, Zn51. The energies and levels of such a charge include that rearrangement. Bare: In HSE06's charge +6, +4, +3, +2, −1 and −2 the stack has rebonded well beyond the defect, and an atom over 5 Å away has moved by over 1 Å. Its energy and levels include that rearrangement. Bare: In HSE06 the far atoms' potential fits the model of charge +6 poorly, so its correction is less sure. With the passivant: In HSE06 these atoms have left their sites in the clean stack, by up to 3.0 Å: in charge +7, C261, Ga21, Zn42, O85, O112, O114, O196, O197, O209, O213 and O237; in charge +5, C261, Ga21, Zn42, Zn60, O197 and O213; in charge +4, C261, Ga21, Zn42, O114, O196, O197 and O213; in charge +3, C261 and Zn42. The energies and levels of such a charge include that rearrangement. With the passivant: In HSE06's charge +7, +5, +4 and +3 the stack has rebonded well beyond the defect, and an atom over 5 Å away has moved by over 1 Å. Its energy and levels include that rearrangement. With the passivant: In HSE06 the far atoms' potential fits the model of charge +7 poorly, so its correction is less sure. ", "HSE06": -1.57, "HISS": -1.72, "r²SCAN": -1.16}, {"member": "N", "note": "At mid-gap HSE06 has the charge +4 when bare, and +5 with the passivant. Bare: In HSE06's charge +5, +4 and +3 the atoms that have moved or rebonded reach nearly or right across the cell, so that form may need its own periodic images. In HSE06's charge +6, +5 and +4 the passivant isn't bonded to N261, as it is in the rest. A level between the two sorts moves the passivant, which may have a barrier. Bare: In HSE06 these atoms have left their sites in the clean stack, by up to 2.4 Å: in charge +5, +4 and +3, N261 and Zn42; in charge +2, Zn42; in charge +1, 0 and −1, Zn51. The energies and levels of such a charge include that rearrangement. Bare: In HSE06's charge +5, +4, +3 and +2 the stack has rebonded well beyond the defect, and an atom over 5 Å away has moved by over 1 Å. Its energy and levels include that rearrangement. With the passivant: In HSE06 these atoms have left their sites in the clean stack, by up to 1.8 Å: in charge +6, +5 and +4, N261 and Zn42. The energies and levels of such a charge include that rearrangement. With the passivant: In HSE06's charge +6, +5 and +4 the stack has rebonded well beyond the defect, and an atom over 5 Å away has moved by over 1 Å. Its energy and levels include that rearrangement. "}]}, {"quantity": "the level +5/+4 with the passivant, in eV over the valence edge of amorphous InGa₃Zn₂O₈", "methods_and_checks": ["Plane-wave PAW DFT, with waves that fade out about a cutoff of 510 eV and end at 561, the one k-point (¼, ¼, ¼) and 0.01 eV of Gaussian smearing. The meta-GGA r²SCAN and the screened hybrid HSE06 each relaxed all the atoms, at a fixed lattice. The learned potential PET-MAD proposed the forms. Each defect is in its lowest held charge, and a group such as OH is whole unless a note says otherwise. A layer's band edges are calculated apart, in the same functional on a k-mesh, and lined up by the potential at its inner atoms. They are the bulk material's, and lack a thin layer's confinement, though a monolayer's are those of the lone sheet. A crystal's have r²SCAN's shift from spin–orbit coupling, which nothing else has, and a glass's lie in the tails of its bands. Against 10 measured activation energies of H₂'s reaction with dangling bonds and of the H's loss, with zero-point terms, HSE06 was 0.35 eV off on average (16% of their size). That missed our marks, but beat predicting no change between like cases. The others' mean misses were: HISS 0.36 eV (17%), r²SCAN 0.39 eV (18%). At the Si and Ge of a channel, its barriers counted from H₂ in the gas were on average 0.33 eV too low (21%), and its energies to free an H atom 0.48 eV too high (18%). Some of the measured barriers count from H₂ dissolved in the oxide, which could move that first error by 0.1 eV (6%) either way. Those are all in Si, SiGe, SiC or SiO₂, and no other material's, passivant's or step's energy was checked. r²SCAN's anharmonic X–H stretches were on average 2.6% from 12 measured ones, some of them on free surfaces. That failed our check, as it did no better between like cases than predicting no change. Against 10 measured levels of dangling bonds at Si and SiC under SiO₂, HSE06 was 0.58 eV off on average (28% of the gap). That failed our check, as it did no better between like cases than predicting no change. On Si its +1/0 levels were on average 0.31 eV too low (28%), and its 0/−1 levels 0.13 eV too high (12%). On SiC those of a C adatom over a second-layer C, which may not be the measured centre, were 2.01 eV too high (62%). Against 46 measured levels of main-group defects in bulk crystals, placed in the middle of such stacks' channels, HSE06 gave a value for 43, and was 0.13 eV off on average (7% of the gap). That missed our marks, but beat predicting no change between like cases. Against 24 measured levels of transition metals placed likewise, HSE06 was 0.18 eV off on average (13% of the gap). That passed our check. Against 9 measured levels in insulators, which are less surely assigned, HSE06 gave a value for 7, and was 0.54 eV off on average (8% of the insulator's calculated gap), mostly too low. That missed our marks, but beat predicting no change between like cases. Against 36 measured valence offsets at insulators, HSE06 was 0.73 eV off on average (36% of their size), mostly too low. That missed our marks, but beat predicting no change between like cases. HSE06's isotropic hyperfine couplings were a median of 22% from 9 measured ones. That missed our marks, but beat predicting no change between like cases."], "members": [{"member": "C", "note": "In HSE06 these two charges are never the lowest together. In HSE06's charge +7, +5 and +4 the passivant isn't bonded to C261, as it is in the rest. A level between the two sorts moves the passivant, which may have a barrier. This site's other passivants may count from the higher form, so their energies needn't compare with these. Bare: In HSE06 these atoms have left their sites in the clean stack, by up to 2.6 Å: in charge +6, C261, Ga21, Zn42, O85, O112, O196, O197, O209, O213 and O237; in charge +4 and +3, C261, Ga21, Zn42, Zn60, O197 and O213; in charge +2, C261, Ga21, Zn42, O197 and O213; in charge +1 and 0, O85; in charge −1 and −2, Zn51. The energies and levels of such a charge include that rearrangement. Bare: In HSE06's charge +6, +4, +3, +2, −1 and −2 the stack has rebonded well beyond the defect, and an atom over 5 Å away has moved by over 1 Å. Its energy and levels include that rearrangement. Bare: In HSE06 the far atoms' potential fits the model of charge +6 poorly, so its correction is less sure. With the passivant: In HSE06 these atoms have left their sites in the clean stack, by up to 3.0 Å: in charge +7, C261, Ga21, Zn42, O85, O112, O114, O196, O197, O209, O213 and O237; in charge +5, C261, Ga21, Zn42, Zn60, O197 and O213; in charge +4, C261, Ga21, Zn42, O114, O196, O197 and O213; in charge +3, C261 and Zn42. The energies and levels of such a charge include that rearrangement. With the passivant: In HSE06's charge +7, +5, +4 and +3 the stack has rebonded well beyond the defect, and an atom over 5 Å away has moved by over 1 Å. Its energy and levels include that rearrangement. With the passivant: In HSE06 the far atoms' potential fits the model of charge +7 poorly, so its correction is less sure. "}, {"member": "N", "note": "In HSE06 these two charges are never the lowest together. In HSE06's charge +6, +5 and +4 the passivant isn't bonded to N261, as it is in the rest. A level between the two sorts moves the passivant, which may have a barrier. Bare: In HSE06 these atoms have left their sites in the clean stack, by up to 2.4 Å: in charge +5, +4 and +3, N261 and Zn42; in charge +2, Zn42; in charge +1, 0 and −1, Zn51. The energies and levels of such a charge include that rearrangement. Bare: In HSE06's charge +5, +4, +3 and +2 the stack has rebonded well beyond the defect, and an atom over 5 Å away has moved by over 1 Å. Its energy and levels include that rearrangement. With the passivant: In HSE06 these atoms have left their sites in the clean stack, by up to 1.8 Å: in charge +6, +5 and +4, N261 and Zn42. The energies and levels of such a charge include that rearrangement. With the passivant: In HSE06's charge +6, +5 and +4 the stack has rebonded well beyond the defect, and an atom over 5 Å away has moved by over 1 Å. Its energy and levels include that rearrangement. "}]}, {"quantity": "the level +2/+1 with the passivant, in eV over the valence edge of amorphous InGa₃Zn₂O₈", "methods_and_checks": ["Plane-wave PAW DFT, with waves that fade out about a cutoff of 510 eV and end at 561, the one k-point (¼, ¼, ¼) and 0.01 eV of Gaussian smearing. The meta-GGA r²SCAN and the screened hybrid HSE06 each relaxed all the atoms, at a fixed lattice. The learned potential PET-MAD proposed the forms. Each defect is in its lowest held charge, and a group such as OH is whole unless a note says otherwise. A layer's band edges are calculated apart, in the same functional on a k-mesh, and lined up by the potential at its inner atoms. They are the bulk material's, and lack a thin layer's confinement, though a monolayer's are those of the lone sheet. A crystal's have r²SCAN's shift from spin–orbit coupling, which nothing else has, and a glass's lie in the tails of its bands. Against 10 measured activation energies of H₂'s reaction with dangling bonds and of the H's loss, with zero-point terms, HSE06 was 0.35 eV off on average (16% of their size). That missed our marks, but beat predicting no change between like cases. The others' mean misses were: HISS 0.36 eV (17%), r²SCAN 0.39 eV (18%). At the Si and Ge of a channel, its barriers counted from H₂ in the gas were on average 0.33 eV too low (21%), and its energies to free an H atom 0.48 eV too high (18%). Some of the measured barriers count from H₂ dissolved in the oxide, which could move that first error by 0.1 eV (6%) either way. Those are all in Si, SiGe, SiC or SiO₂, and no other material's, passivant's or step's energy was checked. r²SCAN's anharmonic X–H stretches were on average 2.6% from 12 measured ones, some of them on free surfaces. That failed our check, as it did no better between like cases than predicting no change. Against 10 measured levels of dangling bonds at Si and SiC under SiO₂, HSE06 was 0.58 eV off on average (28% of the gap). That failed our check, as it did no better between like cases than predicting no change. On Si its +1/0 levels were on average 0.31 eV too low (28%), and its 0/−1 levels 0.13 eV too high (12%). On SiC those of a C adatom over a second-layer C, which may not be the measured centre, were 2.01 eV too high (62%). Against 46 measured levels of main-group defects in bulk crystals, placed in the middle of such stacks' channels, HSE06 gave a value for 43, and was 0.13 eV off on average (7% of the gap). That missed our marks, but beat predicting no change between like cases. Against 24 measured levels of transition metals placed likewise, HSE06 was 0.18 eV off on average (13% of the gap). That passed our check. Against 9 measured levels in insulators, which are less surely assigned, HSE06 gave a value for 7, and was 0.54 eV off on average (8% of the insulator's calculated gap), mostly too low. That missed our marks, but beat predicting no change between like cases. Against 36 measured valence offsets at insulators, HSE06 was 0.73 eV off on average (36% of their size), mostly too low. That missed our marks, but beat predicting no change between like cases. HSE06's isotropic hyperfine couplings were a median of 22% from 9 measured ones. That missed our marks, but beat predicting no change between like cases."], "members": [{"member": "C", "note": "In HSE06 these two charges are never the lowest together. In HSE06's charge +7, +5 and +4 the passivant isn't bonded to C261, as it is in the rest. A level between the two sorts moves the passivant, which may have a barrier. This site's other passivants may count from the higher form, so their energies needn't compare with these. Bare: In HSE06 these atoms have left their sites in the clean stack, by up to 2.6 Å: in charge +6, C261, Ga21, Zn42, O85, O112, O196, O197, O209, O213 and O237; in charge +4 and +3, C261, Ga21, Zn42, Zn60, O197 and O213; in charge +2, C261, Ga21, Zn42, O197 and O213; in charge +1 and 0, O85; in charge −1 and −2, Zn51. The energies and levels of such a charge include that rearrangement. Bare: In HSE06's charge +6, +4, +3, +2, −1 and −2 the stack has rebonded well beyond the defect, and an atom over 5 Å away has moved by over 1 Å. Its energy and levels include that rearrangement. Bare: In HSE06 the far atoms' potential fits the model of charge +6 poorly, so its correction is less sure. With the passivant: In HSE06 these atoms have left their sites in the clean stack, by up to 3.0 Å: in charge +7, C261, Ga21, Zn42, O85, O112, O114, O196, O197, O209, O213 and O237; in charge +5, C261, Ga21, Zn42, Zn60, O197 and O213; in charge +4, C261, Ga21, Zn42, O114, O196, O197 and O213; in charge +3, C261 and Zn42. The energies and levels of such a charge include that rearrangement. With the passivant: In HSE06's charge +7, +5, +4 and +3 the stack has rebonded well beyond the defect, and an atom over 5 Å away has moved by over 1 Å. Its energy and levels include that rearrangement. With the passivant: In HSE06 the far atoms' potential fits the model of charge +7 poorly, so its correction is less sure. ", "HSE06": 1.9, "HISS": 2.52, "TASK": 1.04, "r²SCAN": 1.08}, {"member": "N", "note": "In HSE06 these two charges are never the lowest together. In HSE06's charge +6, +5 and +4 the passivant isn't bonded to N261, as it is in the rest. A level between the two sorts moves the passivant, which may have a barrier. Bare: In HSE06 these atoms have left their sites in the clean stack, by up to 2.4 Å: in charge +5, +4 and +3, N261 and Zn42; in charge +2, Zn42; in charge +1, 0 and −1, Zn51. The energies and levels of such a charge include that rearrangement. Bare: In HSE06's charge +5, +4, +3 and +2 the stack has rebonded well beyond the defect, and an atom over 5 Å away has moved by over 1 Å. Its energy and levels include that rearrangement. With the passivant: In HSE06 these atoms have left their sites in the clean stack, by up to 1.8 Å: in charge +6, +5 and +4, N261 and Zn42. The energies and levels of such a charge include that rearrangement. With the passivant: In HSE06's charge +6, +5 and +4 the stack has rebonded well beyond the defect, and an atom over 5 Å away has moved by over 1 Å. Its energy and levels include that rearrangement. ", "HSE06": 2.26, "HISS": 2.8, "TASK": 0.94, "r²SCAN": 1.08}], "agreement": {"margin": 0.05, "HISS against HSE06": {"on_each_member's_sign": {"agree": 2, "disagree": 0}, "on_each_pair's_order": {"agree": 1, "disagree": 0}, "mean_difference": 0.58, "mean_absolute_difference_as_percent_of_the_mean_size": 27.9, "mean_absolute_difference_in_changes_between_members_as_percent_of_their_mean_size": 22.2}, "TASK against HSE06": {"on_each_member's_sign": {"agree": 2, "disagree": 0}, "on_each_pair's_order": {"agree": 0, "disagree": 1}, "mean_difference": -1.09, "mean_absolute_difference_as_percent_of_the_mean_size": 52.4, "mean_absolute_difference_in_changes_between_members_as_percent_of_their_mean_size": 127.8}, "r²SCAN against HSE06": {"on_each_member's_sign": {"agree": 2, "disagree": 0}, "on_each_pair's_order": {"agree": 0, "disagree": 0, "too_close_to_tell": 1}, "mean_difference": -1.0, "mean_absolute_difference_as_percent_of_the_mean_size": 48.1, "mean_absolute_difference_in_changes_between_members_as_percent_of_their_mean_size": 100.0}}}, {"quantity": "the level +1/0 with the passivant, in eV over the valence edge of amorphous InGa₃Zn₂O₈", "methods_and_checks": ["Plane-wave PAW DFT, with waves that fade out about a cutoff of 510 eV and end at 561, the one k-point (¼, ¼, ¼) and 0.01 eV of Gaussian smearing. The meta-GGA r²SCAN and the screened hybrid HSE06 each relaxed all the atoms, at a fixed lattice. The learned potential PET-MAD proposed the forms. Each defect is in its lowest held charge, and a group such as OH is whole unless a note says otherwise. A layer's band edges are calculated apart, in the same functional on a k-mesh, and lined up by the potential at its inner atoms. They are the bulk material's, and lack a thin layer's confinement, though a monolayer's are those of the lone sheet. A crystal's have r²SCAN's shift from spin–orbit coupling, which nothing else has, and a glass's lie in the tails of its bands. Against 10 measured activation energies of H₂'s reaction with dangling bonds and of the H's loss, with zero-point terms, HSE06 was 0.35 eV off on average (16% of their size). That missed our marks, but beat predicting no change between like cases. The others' mean misses were: HISS 0.36 eV (17%), r²SCAN 0.39 eV (18%). At the Si and Ge of a channel, its barriers counted from H₂ in the gas were on average 0.33 eV too low (21%), and its energies to free an H atom 0.48 eV too high (18%). Some of the measured barriers count from H₂ dissolved in the oxide, which could move that first error by 0.1 eV (6%) either way. Those are all in Si, SiGe, SiC or SiO₂, and no other material's, passivant's or step's energy was checked. r²SCAN's anharmonic X–H stretches were on average 2.6% from 12 measured ones, some of them on free surfaces. That failed our check, as it did no better between like cases than predicting no change. Against 10 measured levels of dangling bonds at Si and SiC under SiO₂, HSE06 was 0.58 eV off on average (28% of the gap). That failed our check, as it did no better between like cases than predicting no change. On Si its +1/0 levels were on average 0.31 eV too low (28%), and its 0/−1 levels 0.13 eV too high (12%). On SiC those of a C adatom over a second-layer C, which may not be the measured centre, were 2.01 eV too high (62%). Against 46 measured levels of main-group defects in bulk crystals, placed in the middle of such stacks' channels, HSE06 gave a value for 43, and was 0.13 eV off on average (7% of the gap). That missed our marks, but beat predicting no change between like cases. Against 24 measured levels of transition metals placed likewise, HSE06 was 0.18 eV off on average (13% of the gap). That passed our check. Against 9 measured levels in insulators, which are less surely assigned, HSE06 gave a value for 7, and was 0.54 eV off on average (8% of the insulator's calculated gap), mostly too low. That missed our marks, but beat predicting no change between like cases. Against 36 measured valence offsets at insulators, HSE06 was 0.73 eV off on average (36% of their size), mostly too low. That missed our marks, but beat predicting no change between like cases. HSE06's isotropic hyperfine couplings were a median of 22% from 9 measured ones. That missed our marks, but beat predicting no change between like cases."], "members": [{"member": "C", "note": "In HSE06 these two charges are never the lowest together. In HSE06's charge +7, +5 and +4 the passivant isn't bonded to C261, as it is in the rest. A level between the two sorts moves the passivant, which may have a barrier. This site's other passivants may count from the higher form, so their energies needn't compare with these. Bare: In HSE06 these atoms have left their sites in the clean stack, by up to 2.6 Å: in charge +6, C261, Ga21, Zn42, O85, O112, O196, O197, O209, O213 and O237; in charge +4 and +3, C261, Ga21, Zn42, Zn60, O197 and O213; in charge +2, C261, Ga21, Zn42, O197 and O213; in charge +1 and 0, O85; in charge −1 and −2, Zn51. The energies and levels of such a charge include that rearrangement. Bare: In HSE06's charge +6, +4, +3, +2, −1 and −2 the stack has rebonded well beyond the defect, and an atom over 5 Å away has moved by over 1 Å. Its energy and levels include that rearrangement. Bare: In HSE06 the far atoms' potential fits the model of charge +6 poorly, so its correction is less sure. With the passivant: In HSE06 these atoms have left their sites in the clean stack, by up to 3.0 Å: in charge +7, C261, Ga21, Zn42, O85, O112, O114, O196, O197, O209, O213 and O237; in charge +5, C261, Ga21, Zn42, Zn60, O197 and O213; in charge +4, C261, Ga21, Zn42, O114, O196, O197 and O213; in charge +3, C261 and Zn42. The energies and levels of such a charge include that rearrangement. With the passivant: In HSE06's charge +7, +5, +4 and +3 the stack has rebonded well beyond the defect, and an atom over 5 Å away has moved by over 1 Å. Its energy and levels include that rearrangement. With the passivant: In HSE06 the far atoms' potential fits the model of charge +7 poorly, so its correction is less sure. ", "HSE06": 3.89, "HISS": 4.51, "TASK": 2.72, "r²SCAN": 2.73}, {"member": "N", "note": "In HSE06 these two charges are never the lowest together. In HSE06's charge +6, +5 and +4 the passivant isn't bonded to N261, as it is in the rest. A level between the two sorts moves the passivant, which may have a barrier. Bare: In HSE06 these atoms have left their sites in the clean stack, by up to 2.4 Å: in charge +5, +4 and +3, N261 and Zn42; in charge +2, Zn42; in charge +1, 0 and −1, Zn51. The energies and levels of such a charge include that rearrangement. Bare: In HSE06's charge +5, +4, +3 and +2 the stack has rebonded well beyond the defect, and an atom over 5 Å away has moved by over 1 Å. Its energy and levels include that rearrangement. With the passivant: In HSE06 these atoms have left their sites in the clean stack, by up to 1.8 Å: in charge +6, +5 and +4, N261 and Zn42. The energies and levels of such a charge include that rearrangement. With the passivant: In HSE06's charge +6, +5 and +4 the stack has rebonded well beyond the defect, and an atom over 5 Å away has moved by over 1 Å. Its energy and levels include that rearrangement. ", "HSE06": 0.97, "HISS": 1.31, "TASK": 0.41, "r²SCAN": 0.32}], "agreement": {"margin": 0.05, "HISS against HSE06": {"on_each_member's_sign": {"agree": 2, "disagree": 0}, "on_each_pair's_order": {"agree": 1, "disagree": 0}, "mean_difference": 0.48, "mean_absolute_difference_as_percent_of_the_mean_size": 19.8, "mean_absolute_difference_in_changes_between_members_as_percent_of_their_mean_size": 9.6}, "TASK against HSE06": {"on_each_member's_sign": {"agree": 2, "disagree": 0}, "on_each_pair's_order": {"agree": 1, "disagree": 0}, "mean_difference": -0.865, "mean_absolute_difference_as_percent_of_the_mean_size": 35.6, "mean_absolute_difference_in_changes_between_members_as_percent_of_their_mean_size": 20.9}, "r²SCAN against HSE06": {"on_each_member's_sign": {"agree": 2, "disagree": 0}, "on_each_pair's_order": {"agree": 1, "disagree": 0}, "mean_difference": -0.905, "mean_absolute_difference_as_percent_of_the_mean_size": 37.2, "mean_absolute_difference_in_changes_between_members_as_percent_of_their_mean_size": 17.5}}}]}